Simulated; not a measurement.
{"series": "CH3C(CH3)NC* → CH3C(CH2)NC* + H* on NiSi(111)", "what_changes": "the layer that covers the face", "about": "These values are gathered from the members' own records, and the series may have further members that aren't given here. A pair of members is compared in the methods that have both. The methods disagree on it if two put it in opposite orders, each by more than any stated margin, and it's otherwise too close to tell if one is within that margin. Signs are counted likewise. A percentage is null where the mean size is within the margin. Agreement between methods doesn't show that they're right.", "quantities": [{"quantity": "the top above the reactants, in eV", "methods_and_checks": ["Plane-wave PAW DFT. rev-vdW-DF2 made the structures and vibrations, from starts that learned potentials proposed, and r²SCAN+rVV10, optB88-vdW and RPBE are single points on those structures. optB88-vdW is close kin to rev-vdW-DF2, so their agreement shows little. RPBE has no dispersion, so it binds large fragments too weakly, to the slab and to each other. A star marks what is adsorbed. Energies are electronic, with no zero-point energy unless they say so. PET-MAD ran with D3 dispersion. A covered cell keeps its whole layer, and no barrier to getting through that is counted. Against 15 barriers of small molecules on Ru, Rh, Ir and NiAl, derived from measurements (three are those of functionals that match molecular beams, one of them RPBE), the mean absolute error was 0.41 eV (46% of the mean size) in rev-vdW-DF2, 0.50 (55%) in r²SCAN+rVV10, 0.35 (39%) in optB88-vdW and 0.16 (18%) in RPBE. On average rev-vdW-DF2 put the 7 from the gas 0.56 eV (77%) too low, the 5 splittings on the surface 0.29 eV (31%) too low and the 3 recombinations 0.28 eV (22%) too high. In rev-vdW-DF2, 29 differences between them of over 0.2 eV (0.87 on average) were 58% off, and 86% had the right sign. So rev-vdW-DF2 missed our pass mark (0.2 eV and 25%, with differences under 50% off and 85% right in sign). RPBE met it. Trends between faces are barely tested. No measured case had a halogen, a precursor or a large ligand, or was on Mo or a silicide. That check is of clean faces. Among spectators only two values were checked, water's binding among O on Ru and CO's barrier to burning among O on Rh (with 0.44 of a layer, against the measured 0.5), and the mean absolute error was 0.18 eV (20% of the mean size) in rev-vdW-DF2, 0.33 (37%) in r²SCAN+rVV10, 0.18 (21%) in optB88-vdW and 0.27 (30%) in RPBE. These are too few for a pass."], "members": [{"member": "none", "rev-vdW-DF2": 1.49, "r²SCAN+rVV10": 1.54, "optB88-vdW": 1.46, "RPBE": 1.61}, {"member": "Si*, 15 in the cell, or 13.0 a nm²", "note": "Its own record lists doubts.", "rev-vdW-DF2": 0.84, "r²SCAN+rVV10": 1.0, "optB88-vdW": 0.79, "RPBE": 0.92}], "agreement": {"margin": 0.05, "all methods but RPBE": {"on_each_member's_sign": {"agree": 2, "disagree": 0}, "on_each_pair's_order": {"agree": 1, "disagree": 0}}, "all methods": {"on_each_member's_sign": {"agree": 2, "disagree": 0}, "on_each_pair's_order": {"agree": 1, "disagree": 0}}, "r²SCAN+rVV10 against rev-vdW-DF2": {"on_each_member's_sign": {"agree": 2, "disagree": 0}, "on_each_pair's_order": {"agree": 1, "disagree": 0}, "mean_difference": 0.105, "mean_absolute_difference_as_percent_of_the_mean_size": 9.0, "mean_absolute_difference_in_changes_between_members_as_percent_of_their_mean_size": 16.9}, "optB88-vdW against rev-vdW-DF2": {"on_each_member's_sign": {"agree": 2, "disagree": 0}, "on_each_pair's_order": {"agree": 1, "disagree": 0}, "mean_difference": -0.04, "mean_absolute_difference_as_percent_of_the_mean_size": 3.4, "mean_absolute_difference_in_changes_between_members_as_percent_of_their_mean_size": 3.1}, "RPBE against rev-vdW-DF2": {"on_each_member's_sign": {"agree": 2, "disagree": 0}, "on_each_pair's_order": {"agree": 1, "disagree": 0}, "mean_difference": 0.1, "mean_absolute_difference_as_percent_of_the_mean_size": 8.6, "mean_absolute_difference_in_changes_between_members_as_percent_of_their_mean_size": 6.2}}}]}